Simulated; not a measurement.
{"formula": "Ba2Pd2Au", "space_group": "Immm", "property": "plasma frequency and Fermi velocity", "method": {"name": "r²SCAN", "program": "The DFT code and BoltzTraP2 26.3.1", "known_error": "In our tests on 28 metals, its plasma frequencies missed the measured ones by 13% in the median and were mostly too high, most of all in the magnets Fe and FeSn, at 1.7 and 2.6 times the measured."}, "notes": ["BoltzTraP2 interpolated the bands from 258 irreducible k-points. The sums over the Fermi surface are at 300 K, without spin–orbit coupling. The plasma frequency is Drude's, unscreened. All electrons are taken to have one mean free path λ, which isn't calculated. Correlations that make electrons heavier are left out."], "values": {"plasma_frequency_eV": 3.2, "rms_fermi_velocity_1e5_m_per_s": 4.88, "resistivity_times_mean_free_path_1e-16_ohm_m2": 26.0, "lowest_plasma_frequency_eV": 2.2, "highest_plasma_frequency_eV": 3.63, "resistivity_times_mean_free_path_along_best_axis_1e-16_ohm_m2": 19.9, "resistivity_times_mean_free_path_along_worst_axis_1e-16_ohm_m2": 47.1}, "structure": {"cell": {"a": 4.901, "b": 5.758, "c": 9.376}, "sites": [["Ba", "4i", 0, 0, 0.3037], ["Pd", "4g", 0, 0.2529, 0], ["Au", "2b", 0, 0.5, 0.5]], "relaxed_in": "r²SCAN", "starting_structure": "a calculated one from the Alexandria database"}, "ground_state": {"method": "r²SCAN", "program": "dft", "energy_above_hull_meV_per_atom": 37, "magnetic_order": "none"}, "notes_on_the_results": {"notes": ["The plasma frequency is 3.63 eV along a, 3.55 along b and 2.20 along c, with a root mean square of 3.20. On their own k-mesh, these sums have 0.43 states per eV and atom at the Fermi level.", "The resistivity times λ is 19.9 × 10⁻¹⁶ Ω m² along a, 22.9 along b and 47.1 along c, with a harmonic mean of 26.0."]}, "run_times": {"this_property": ["r²SCAN single point with band energies, 2 runs (5 atoms, 384 k-points): 15 s (bands at 102 k-points) and 24 s (bands at 258 k-points) on 4 vCPUs (AMD EPYC).", "r²SCAN single point with band energies (5 atoms, 384 k-points, bands at 320 k-points): 11 s on 16 vCPUs (AMD EPYC).", "BoltzTraP2, band interpolation and Boltzmann transport, 2 runs (5 atoms, 3 bands): 5 s (102 irreducible k-points) and 5 s (258 irreducible k-points) on 4 vCPUs (AMD EPYC).", "Together these used 6.2 vCPU-minutes."]}}